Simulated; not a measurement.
{"formula": "Sr3Mn2Sn7", "space_group": "Cmmm", "property": "altermagnetism and spin splitting", "method": {"name": "r²SCAN", "program": "dft", "known_error": "Its classing of a given order agreed with a second analysis for all 137 antiferromagnets in our tests, so it is as sure as the calculated order and structure."}, "notes": ["The values leave out spin–orbit coupling.", "The remaining notes are on the crystal's structure and ground state.", "r²SCAN can give a metal moments that are too large, or that the real one lacks, and can choose the wrong order."], "values": {"is_altermagnet": false, "largest_spin_moment_within_a_sphere_μB": 3.83}, "structure": {"cell": {"a": 4.705, "b": 29.13, "c": 4.889}, "sites": [["Sr", "2a", 0, 0, 0], ["Sr", "4j", 0, 0.3178, 0.5], ["Mn", "4i", 0, 0.1294, 0], ["Sn", "2c", 0.5, 0, 0.5], ["Sn", "4i", 0, 0.2216, 0], ["Sn", "4i", 0, 0.4156, 0], ["Sn", "4j", 0, 0.0855, 0.5]], "relaxed_in": "r²SCAN", "starting_structure": "a calculated one from the Alexandria database"}, "ground_state": {"method": "r²SCAN", "program": "dft", "energy_above_hull_meV_per_atom": 64, "magnetic_order": "antiferromagnetic"}, "notes_on_the_results": {"notes": ["In the calculated order, spins are parallel out to 4.71 Å, and opposed in all of the Mn–Mn pairs at 4.89 Å and in all at 6.79 Å. The real crystal's pattern can be another.", "It isn't an altermagnet, since a translation takes one spin's atoms to the other's, which makes the two spins' bands the same at every k-point. None of the orders that were searched is one."]}}